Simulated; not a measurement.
{"series": "SiCl2OCH3* → CH3O* + SiCl2*, on the clean faces of conductors", "what_changes": "the face", "about": "These values are gathered from the members' own records, and the series may have further members that aren't given here. A pair of members is compared in the methods that have both. The methods disagree on it if two put it in opposite orders, each by more than any stated margin, and it's otherwise too close to tell if one is within that margin. Signs are counted likewise. A percentage is null where the mean size is within the margin. Agreement between methods doesn't show that they're right.", "quantities": [{"quantity": "the reaction's energy, in eV", "methods_and_checks": ["Plane-wave PAW DFT. rev-vdW-DF2 made the structures and vibrations, from starts that learned potentials proposed, and r²SCAN+rVV10, optB88-vdW and RPBE are single points on those structures. optB88-vdW is close kin to rev-vdW-DF2, so their agreement shows little, and RPBE has no dispersion, so it binds large fragments too weakly. A star marks what is adsorbed. Each fragment is alone in its cell on a clean face, where a film that grows is crowded and rough. Energies are electronic, with no zero-point energy unless they say so. Against 9 binding energies of H, O and small molecules on Ru, Rh and Ir, derived from measurements, the mean absolute error was 0.33 eV (29% of the mean size) in rev-vdW-DF2, 0.49 (43%) in r²SCAN+rVV10, 0.33 (29%) in optB88-vdW and 0.29 (25%) in RPBE. In rev-vdW-DF2, all of them were too strong. RPBE's error is mostly that of NH₃ and two alkanes, which it binds too weakly or not at all. In rev-vdW-DF2, 7 differences between them of over 0.2 eV (0.61 on average) were 25% off, and 100% had the right sign. So rev-vdW-DF2 missed our pass mark (0.2 eV and 25%, with differences under 50% off and 85% right in sign). Trends between faces are barely tested. No measured case had a halogen, a precursor or a large ligand, or was on Mo or a compound."], "members": [{"member": "HfSi(210)", "rev-vdW-DF2": 0.12, "r²SCAN+rVV10": 0.27, "optB88-vdW": 0.14, "RPBE": 0.06}, {"member": "NbSi₂(10-12)", "rev-vdW-DF2": 0.14, "r²SCAN+rVV10": 0.17, "optB88-vdW": 0.15, "RPBE": 0.16}, {"member": "TaSi₂(10-12)", "rev-vdW-DF2": 0.29, "r²SCAN+rVV10": 0.32, "optB88-vdW": 0.29, "RPBE": 0.34}, {"member": "ZrSi₂(021)", "rev-vdW-DF2": -0.18, "r²SCAN+rVV10": -0.19, "optB88-vdW": -0.1, "RPBE": -0.22}], "agreement": {"margin": 0.05, "all methods but RPBE": {"on_each_member's_sign": {"agree": 4, "disagree": 0}, "on_each_pair's_order": {"agree": 4, "disagree": 0, "too_close_to_tell": 2}}, "all methods": {"on_each_member's_sign": {"agree": 4, "disagree": 0}, "on_each_pair's_order": {"agree": 4, "disagree": 1, "too_close_to_tell": 1}}, "r²SCAN+rVV10 against rev-vdW-DF2": {"on_each_member's_sign": {"agree": 4, "disagree": 0}, "on_each_pair's_order": {"agree": 4, "disagree": 0, "too_close_to_tell": 2}, "mean_difference": 0.05, "mean_absolute_difference_as_percent_of_the_mean_size": 30.1, "mean_absolute_difference_in_changes_between_members_as_percent_of_their_mean_size": 33.6}, "optB88-vdW against rev-vdW-DF2": {"on_each_member's_sign": {"agree": 4, "disagree": 0}, "on_each_pair's_order": {"agree": 5, "disagree": 0, "too_close_to_tell": 1}, "mean_difference": 0.0275, "mean_absolute_difference_as_percent_of_the_mean_size": 15.1, "mean_absolute_difference_in_changes_between_members_as_percent_of_their_mean_size": 17.5}, "RPBE against rev-vdW-DF2": {"on_each_member's_sign": {"agree": 4, "disagree": 0}, "on_each_pair's_order": {"agree": 5, "disagree": 0, "too_close_to_tell": 1}, "mean_difference": -0.0075, "mean_absolute_difference_as_percent_of_the_mean_size": 23.3, "mean_absolute_difference_in_changes_between_members_as_percent_of_their_mean_size": 27.3}}}, {"quantity": "the barrier, as the rise from the reactants to the highest of them, the top and the products, in eV", "methods_and_checks": ["Plane-wave PAW DFT. rev-vdW-DF2 made the structures and vibrations, from starts that learned potentials proposed, and r²SCAN+rVV10, optB88-vdW and RPBE are single points on those structures. optB88-vdW is close kin to rev-vdW-DF2, so their agreement shows little, and RPBE has no dispersion, so it binds large fragments too weakly. A star marks what is adsorbed. Each fragment is alone in its cell on a clean face, where a film that grows is crowded and rough. Energies are electronic, with no zero-point energy unless they say so. Against 15 barriers of small molecules on Ru, Rh, Ir and NiAl, derived from measurements (three are those of functionals that match molecular beams, one of them RPBE), the mean absolute error was 0.41 eV (46% of the mean size) in rev-vdW-DF2, 0.50 (55%) in r²SCAN+rVV10, 0.35 (39%) in optB88-vdW and 0.16 (18%) in RPBE. On average rev-vdW-DF2 put the 7 from the gas 0.56 eV (77%) too low, the 5 splittings on the surface 0.29 eV (31%) too low and the 3 recombinations 0.28 eV (22%) too high. In rev-vdW-DF2, 29 differences between them of over 0.2 eV (0.87 on average) were 58% off, and 86% had the right sign. So rev-vdW-DF2 missed our pass mark (0.2 eV and 25%, with differences under 50% off and 85% right in sign). RPBE met it. Trends between faces are barely tested. No measured case had a halogen, a precursor or a large ligand, or was on Mo or a silicide."], "members": [{"member": "HfSi(210)", "rev-vdW-DF2": 0.6, "r²SCAN+rVV10": 0.74, "optB88-vdW": 0.6, "RPBE": 0.52}, {"member": "NbSi₂(10-12)", "rev-vdW-DF2": 0.5, "r²SCAN+rVV10": 0.61, "optB88-vdW": 0.48, "RPBE": 0.39}, {"member": "TaSi₂(10-12)", "rev-vdW-DF2": 0.4, "r²SCAN+rVV10": 0.49, "optB88-vdW": 0.4, "RPBE": 0.34}, {"member": "ZrSi₂(021)", "rev-vdW-DF2": 0.92, "r²SCAN+rVV10": 1.21, "optB88-vdW": 1.04, "RPBE": 1.29}], "agreement": {"margin": 0.05, "all methods but RPBE": {"on_each_member's_sign": {"agree": 4, "disagree": 0}, "on_each_pair's_order": {"agree": 6, "disagree": 0}}, "all methods": {"on_each_member's_sign": {"agree": 4, "disagree": 0}, "on_each_pair's_order": {"agree": 5, "disagree": 0, "too_close_to_tell": 1}}, "r²SCAN+rVV10 against rev-vdW-DF2": {"on_each_member's_sign": {"agree": 4, "disagree": 0}, "on_each_pair's_order": {"agree": 6, "disagree": 0}, "mean_difference": 0.157, "mean_absolute_difference_as_percent_of_the_mean_size": 26.0, "mean_absolute_difference_in_changes_between_members_as_percent_of_their_mean_size": 38.0}, "optB88-vdW against rev-vdW-DF2": {"on_each_member's_sign": {"agree": 4, "disagree": 0}, "on_each_pair's_order": {"agree": 6, "disagree": 0}, "mean_difference": 0.025, "mean_absolute_difference_as_percent_of_the_mean_size": 5.8, "mean_absolute_difference_in_changes_between_members_as_percent_of_their_mean_size": 25.3}, "RPBE against rev-vdW-DF2": {"on_each_member's_sign": {"agree": 4, "disagree": 0}, "on_each_pair's_order": {"agree": 5, "disagree": 0, "too_close_to_tell": 1}, "mean_difference": 0.03, "mean_absolute_difference_as_percent_of_the_mean_size": 25.6, "mean_absolute_difference_in_changes_between_members_as_percent_of_their_mean_size": 88.0}}}]}